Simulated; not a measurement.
{"formula": "Ti3Co2Rh", "space_group": "P4/mmm", "property": "orbital make-up of the electronic states", "method": {"name": "r²SCAN, with Löwdin's projections of the states", "program": "our DFT code", "known_error": "In our tests on 61 crystals, our DFT code and VASP agreed within 0.05 eV on a centre and 1 point on a share nine times in ten, but another choice of orbitals often changes a share by 10 to 60% of itself, and typically moves a centre by 0.1 eV, or by 0.3 for an early metal's d and 0.7 for a metal's p."}, "notes": ["Our DFT code projects the states on free atoms' orbitals, made orthogonal by Löwdin's method, and our own script averages over energy, so counts and shares are approximate.", "A shell's centre is the mean energy of the middle 80% of its filled states, over all its element's atoms, and its marks are the means around their 10% and 90% points. Its count includes its share of the bonds, so a formally empty shell has one too.", "Energies are from the Fermi level, and states are counted down to −12 eV, or −17 for Ti 3d. A shell may have gaps between its marks, so its centre is a mean and needn't be a level. Weight in a distant band can pull a mark far out, and the centre too.", "Densities of states are of both spins, and are converged to about 5%, except beside narrow peaks and in dips. Those at the Fermi level are averaged over about 0.1 eV, so beside a steep edge they take in its tail.", "The rest of the states lies in shells that aren't named, such as most elements' outer s, or in no orbital, as between the atoms. Most metals' empty p shells aren't projected on, so their neighbours' counts and shares take in part of that weight.", "The remaining notes are on the crystal's structure and ground state.", "r²SCAN can give a metal moments that are too large, or that the real one lacks, and can choose the wrong order."], "values": {"filled_shells": {"Ti 3d": {"electrons_per_atom": 2.9, "centre_eV": -2.48, "lower_mark_eV": -4.6, "upper_mark_eV": -0.4}, "Co 3d": {"electrons_per_atom": 7.8, "centre_eV": -2.76, "lower_mark_eV": -4.2, "upper_mark_eV": -1.6}, "Rh 4d": {"electrons_per_atom": 8.3, "centre_eV": -3.71, "lower_mark_eV": -5.0, "upper_mark_eV": -2.1}}, "states_at_the_fermi_level_per_eV_per_atom": 0.72, "mean_states_per_eV_per_atom_in_ranges_from_the_fermi_level": {"−1.5 to 0 eV": 0.53, "−0.3 to 0 eV": 0.56, "0 to 0.3 eV": 1.0, "0 to 1.5 eV": 1.53}, "shares_at_the_fermi_level_percent": {"Ti 3d": 67, "Rh 4d": 12, "Co 3d": 10, "the rest": 11}, "states_at_the_fermi_level_per_eV_per_atom_of_its_element": {"Ti 3d": 0.96, "Co 3d": 0.22, "Rh 4d": 0.51}}, "structure": {"cell": {"a": 3.019, "c": 9.1}, "sites": [["Ti", "1a", 0, 0, 0], ["Ti", "2g", 0, 0, 0.3238], ["Co", "2h", 0.5, 0.5, 0.1655], ["Rh", "1d", 0.5, 0.5, 0.5]], "relaxed_in": "r²SCAN", "starting_structure": "a calculated one from the Alexandria database"}, "ground_state": {"method": "r²SCAN", "program": "our DFT code", "energy_above_hull_meV_per_atom": 0, "magnetic_order": "ferromagnetic"}, "notes_on_the_results": {"notes": ["Within 1.5 eV of the Fermi level the density of states, per eV and atom and averaged over about 0.1 eV, is highest (2.55) at +1.15 eV. Within 1.5 eV of the Fermi level it is lowest (0.39) at −0.85 eV."]}, "run_times": {"this_property": ["Our DFT code, r²SCAN single point with density of states (6 atoms, 576 k-points, 3,872-point k-mesh for the density of states, spin-polarised): 30 s on 16 vCPUs (AMD EPYC)."]}}